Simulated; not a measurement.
{"formula": "Sr2ZnO3", "space_group": "Immm", "property": "lattice thermal conductivity", "of": {"temperature_K": 300}, "method": {"name": "harmonic phonons by finite displacements in r²SCAN", "program": "Our DFT code for the forces and phonopy 4.13 for the interpolation, with our own scripts for the force constants and sums", "known_error": "In our tests of r²SCAN, 11 of 136 crystals with a measured structure had an imaginary mode, and in 7 crystals whose lowest mode was at 20i to 73i cm⁻¹, VASP's lay within 9 cm⁻¹ of it."}, "notes": ["The remaining notes are on the crystal's structure and ground state.", "The gap of an oxide of Zn, Cd, In or tetravalent Sn in r²SCAN is often half the real one."], "caution": "The crystal's structure or ground state is in some doubt; see the notes after the results.", "structure": {"cell": {"a": 3.478, "b": 3.977, "c": 12.941}, "sites": [["Sr", "4i", 0, 0, 0.3501], ["Zn", "2a", 0, 0, 0], ["O", "2d", 0.5, 0, 0.5], ["O", "4i", 0, 0, 0.1571]], "relaxed_in": "r²SCAN", "starting_structure": "a calculated one from the Open Quantum Materials Database"}, "values": {"conductivity_W_per_m_K": null}, "ground_state": {"method": "r²SCAN", "program": "our DFT code", "energy_above_hull_meV_per_atom": 90, "magnetic_order": "none"}, "notes_on_the_results": {"notes": ["No conductivity was calculated, since the Boltzmann equation needs every phonon to be real.", "There are imaginary modes at 2 of the 12 wavevectors that were calculated. The lowest calculated mode is 69i cm⁻¹ at Γ. It has 99% of its kinetic energy on O, and moves the atoms mostly along a. O moves furthest. So the crystal would distort at 0 K, unless zero-point motion prevents it. Heat can make such a structure stable, which harmonic phonons can't show.", "The remaining notes are on the crystal's structure and ground state.", "Another structure of this formula, one built by analogy with a form of Sr₂ZnS₃, in space group Pnma, lies 85 meV per atom below the crystal."]}, "run_times": {"this_property": ["Our DFT code, r²SCAN single point, 33 runs: from 14 s (6 atoms, 256 k-points) to 28 s (12 atoms, 128 k-points) on 4 vCPUs (AMD EPYC), summing to 12 min.", "Our DFT code, r²SCAN single point, 33 runs (24 atoms, 64 k-points): 13 to 20 s each on 16 vCPUs (AMD EPYC), summing to 8.7 min.", "Our DFT code, r²SCAN DFPT permittivity and Born charges with their ground state (6 atoms, 243 k-points, further k-points of its own for the field's response): 22 s on 16 vCPUs (AMD EPYC).", "phonopy, phonon spectrum and thermal properties from given force constants (6 atoms): 3 s on 4 vCPUs (AMD EPYC).", "phonopy, phonon density of states from given force constants (6 atoms): 3 s on 4 vCPUs (AMD EPYC).", "Together these used 3.2 vCPU-hours."]}}